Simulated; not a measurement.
{"formula": "Ti5TaIn2", "space_group": "I4/mmm", "property": "relaxed structure and formation energy", "method": {"name": "r²SCAN", "program": "dft", "known_error": "On alloys and other crystals with few anions or none in our tests, it missed measured formation enthalpies by 0.05 eV per atom and volumes by 1.5% on average. Its competing phases and elements may have used any of our builds. Put on one zero, their energies agreed within 0.13 meV per atom in nine of ten, but about one magnetic run in fifty ended in another state."}, "notes": ["A learned potential took the relaxation's first steps, and DFT finished it. No distortion of lower symmetry was looked for, except any that an order of spins or orbitals brings, so the crystal may be unstable against one.", "The values with spin–orbit coupling rest on a further run, with no atom moved and the spins started along c. All the others leave it out.", "The hull is built from a list of measured and predicted phases of these elements, in the same method. Most of those were relaxed by a learned potential and then loosely by DFT, which in a few left the potential's cell as it was.", "In our tests the cohesive energies of 22 transition metals missed by 0.4 eV per atom on average, and a compound carries its elements' errors in proportion.", "The states at the Fermi level are averaged over about 0.1 eV.", "A label such as Ti1 counts that element's sites, in the structure's order.", "The formation energy is relative to ω-Ti (lower in r²SCAN than its usual form), bcc Ta and tetragonal In.", "Our list of phases has no other structure of this formula, so none was compared.", "r²SCAN can give a metal moments that are too large, or that the real one lacks, and can choose the wrong order."], "values": {"formation_energy_eV_per_atom": -0.169, "energy_above_hull_meV_per_atom": 20, "cohesive_energy_eV_per_atom": 4.69, "band_gap_eV": 0.0, "states_at_fermi_level_per_eV_per_atom": 0.7, "unenhanced_sommerfeld_coefficient_mJ_per_K2_per_mol_of_atoms": 1.65, "density_g_per_cm3": 7.37, "volume_Å3_per_atom": 18.3, "magnetic_order": "antiferromagnetic", "kind_of_order_is_decided_in_this_method": true, "net_moment_μB_per_formula_unit": 0.0, "formation_energy_with_spin_orbit_eV_per_atom": -0.171, "band_gap_with_spin_orbit_eV": 0.0, "states_at_fermi_level_with_spin_orbit_per_eV_per_atom": 0.68, "dimensions_of_bonding": 3, "is_polar": false, "nearest_neighbours_Å": {"Ti–Ta": 2.81, "Ti–Ti": 2.81, "Ti–In": 2.94}, "neighbours": {"Ti1": "8 Ti at 2.81 Å, 2 In at 3.26 Å and 4 Ta at 3.35 Å", "Ti2": "7 Ti (2 at 2.81, 1 at 3.01 and 4 at 3.35 Å), 2 Ta at 2.81 Å and 4 In (2 at 2.94 and 2 at 2.95 Å)", "Ta": "12 Ti (8 at 2.81 and 4 at 3.35 Å) and 2 In at 3.25 Å", "In": "9 Ti (4 at 2.94, 4 at 2.95 and 1 at 3.26 Å), 1 Ta at 3.25 Å and 4 In at 3.35 Å"}, "lowest_mixture_of_other_formulas": [{"formula": "Ti3In", "space_group": "I4/mmm", "share_of_atoms": 0.5, "formation_energy_eV_per_atom": -0.197, "structure_is_from": "the Materials Project"}, {"formula": "Ti2TaIn", "space_group": "P4/mmm", "share_of_atoms": 0.5, "formation_energy_eV_per_atom": -0.18, "structure_is_from": "OQMD"}], "energy_above_that_mixture_meV_per_atom": 20}, "structure": {"cell": {"a": 4.74, "c": 13.028}, "sites": [["Ti", "2a", 0, 0, 0], ["Ti", "8g", 0, 0.5, 0.1155], ["Ta", "2b", 0, 0, 0.5], ["In", "4e", 0, 0, 0.2504]], "relaxed_in": "r²SCAN", "before_relaxation": {"source": "a calculated one from the Alexandria database", "space_group": "I4/mmm", "cell": {"a": 4.736, "c": 13.096}, "sites": [["Ti", "2a", 0, 0, 0], ["Ti", "8g", 0, 0.5, 0.1143], ["Ta", "2b", 0, 0, 0.5], ["In", "4e", 0, 0, 0.2494]]}}, "run_times": {"relaxation_and_ground_state": ["The learned potential PET-MAD, first guess at the structure, which DFT may not use (8 atoms): 12 s on 4 vCPUs (AMD EPYC).", "r²SCAN single point, 5 runs: from 8 s (8 atoms, 75 k-points, spin-polarised) to 24 s (16 atoms, 144 k-points, spin-polarised, light settings) on 4 vCPUs (AMD EPYC), summing to 69 s.", "r²SCAN single point, 6 runs (spin-polarised): from 12 s (8 atoms, 800 k-points) to 73 s (32 atoms, 144 k-points, light settings) on 16 vCPUs (AMD EPYC), summing to 3.0 min.", "r²SCAN relaxation, 3 runs (spin-polarised): from 15 s (8 atoms, 256 k-points, 6 steps) to 40 s (16 atoms, 144 k-points, 5 steps) on 16 vCPUs (AMD EPYC), summing to 89 s.", "r²SCAN single point with band energies (16 atoms, 400 k-points, bands at 102 k-points, spin-polarised): 38 s on 16 vCPUs (AMD EPYC).", "r²SCAN single point with density of states (16 atoms, 72 k-points, 576-point k-mesh for the density of states, spin-polarised): 22 s on 16 vCPUs (AMD EPYC).", "r²SCAN+SOC single point with density of states (16 atoms, 72 k-points, 576-point k-mesh for the density of states): 57 s on 16 vCPUs (AMD EPYC).", "Together these used 1.8 vCPU-hours."]}}